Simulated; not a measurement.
{"compound": "Ba(C13H22N)2", "formula": "C26H44BaN2", "g_per_mol": 522.0, "ligands_with_charges_guessed_from_their_bond_lengths": {"C13H22N": "Cc1c(C)c(CCN(C)C)[c-](C)c1C, bound by 5 C and 1 N"}, "crystal": "The start is a measured structure (at 193 K, Hatanpää et al., 2004, doi:10.1039/b400235k; COD 7014041). As it's used here, it's in R-3c and is made of molecules, with 6 C26H44BaN2 in a primitive cell.", "method": "Plane-wave PAW DFT in VASP 6.6.1, at 520 eV, without spin–orbit coupling. rev-vdW-DF2 relaxed the crystal, with its cell and in its starting symmetry unless a mode at Γ proved clearly unstable, and the free molecule. r²SCAN-D4, r²SCAN+rVV10 and, in all but the dearest crystals, PBE0-D4 are single points on those structures. The compound is taken to stay this crystal and to evaporate whole: melting, other crystal forms, the loss of a ligand and decomposition weren't calculated, so a value doesn't show that it can be sublimed. Each molecule is in a cube that keeps it over 9 Å from its images, with a dipole correction. The crystal's k-mesh is 1×1×1 for its energies, in a primitive cell of 16.9×16.9×18.4 Å, and repeats over at least 10.5 Å for its relaxation. PBE0's exact exchange is cut off at 7 Å in both phases. No larger or smaller molecule was tried in the vapour. Its vibrations weren't calculated, so it has no vapour pressure, and the crystal's stability is untested.", "known_errors": ["In a check against measurements, rev-vdW-DF2 met our marks for enthalpies and temperatures, but missed our mark for changes between like compounds. They're mostly halides, carbonyls, cyclopentadienyls and β-diketonates, with no amide or alkoxide. Some vibrations, single points and gases' shapes were redone after its first scores.", "On 69 measured crystals the enthalpy's mean error was 13% in rev-vdW-DF2, 13% in r²SCAN-D4, 19% in r²SCAN+rVV10 and 11% in PBE0-D4, with biases of +8%, +3%, +17% and +3%. Part of that is the measurements', as two of one compound differ by 13% on average, in the 39 that have several. In rev-vdW-DF2 the change between 92 like pairs was off by 14 kJ/mol (81% of its mean size), with the right sign in 40 of the 53 changes of 10 kJ/mol or more.", "On 29, the kelvins at which a measured pressure is reached were off by 8%, 12%, 8% and 12%, in that order of methods, and the pressures by a mean 1.0, 1.6, 1.0 and 1.7 powers of ten. For the 16 metal-organics, hypothetical packings included, log10 of the calculated pressure over the measured one averaged +1.2, +1.9, +0.1 and +2.4, and 9 M(acac)3's entropies of sublimation were 12 to 20% too high, which r²SCAN+rVV10's high enthalpies offset.", "Hypothetical packings were off by 24% in 25 enthalpies and 15% in 6 temperatures, in rev-vdW-DF2. The worst temperature, ZrBr4's, was off by -44%.", "A second DFT program, our DFT code, repeated 44 early crystals' static energies on the same structures. It differed by a mean 1.5% in r²SCAN+rVV10, but was always lower in rev-vdW-DF2: by 4 to 7% for compounds with carbon, and by up to 18% for halides.", "In small crystals, 680 eV (six tested) or finer grids (five) moved the static energies by 0.6% at most. Another 3 Å on the least vacuum and the mesh's least repeat (eleven) moved them by up to 0.3%, or 2% in SbI3. A larger cell for the vibrations moved six crystals' entropies by up to 1.6%, and their lowest optical modes by up to 7%, but in 39 whose first cell had forces of over 0.04 eV/Å it moved the entropy by up to 6%, and in 17 of those a low mode by 10 to 58%. ", "For a random 30 early molecules of over 35 atoms, a longer search of the gas's shapes, from another seed, gained at most 0.6 kJ/mol (0.3% of the static energy). "], "spin": {"net_unpaired_electrons": "0", "about": "No other spin of the crystal's own molecule was calculated."}, "sublimation": [{"change": "Ba(C13H22N)2, crystal → Ba(C13H22N)2, gas", "static_energy_kJ_per_mol": {"rev-vdW-DF2": 161.6, "r²SCAN-D4": 145.9, "r²SCAN+rVV10": 170.1, "PBE0-D4": 134.4, "range": "35.7 kJ/mol, 23% of their mean size"}, "enthalpy_at_298_K_kJ_per_mol_guessed_as_2RT_less": {"rev-vdW-DF2": 156.7, "r²SCAN-D4": 140.9, "r²SCAN+rVV10": 165.2, "PBE0-D4": 129.5, "range": "35.7 kJ/mol, 24% of their mean size"}}], "parts_of_the_first_static_energy_kJ_per_mol": {"parting_the_rigid_molecules_in_rev-vdW-DF2": 166.1, "their_relaxing_in_the_gas_in_rev-vdW-DF2": -4.5, "the_D4_term_of_r²SCAN-D4": 88.9, "the_D4_term_of_PBE0-D4": 140.4}, "in_rev-vdW-DF2": {"mean_bonds_Å": {"measured": {"Ba–C": 2.965, "Ba–N": 2.889}, "relaxed_crystal": {"Ba–C": 2.982, "Ba–N": 2.893}, "gas": {"Ba–C": 2.974, "Ba–N": 2.938}}, "crystal": {"density_g_per_cm3": 1.346, "short_contacts_between_molecules_Å": {"C···H": 2.71, "H···H": 2.29, "C···C": 3.43}, "space_group": "R-3c", "hall_symbol": "-R 3 2\"c", "cell_Å_and_degrees": [16.931, 16.931, 46.686, 90.0, 90.0, 120.0], "fractional_sites": "Ba 0.3333 0.3111 0.9167; N 0.2349 0.1701 0.8745; C 0.4397 0.5694 0.8962; C 0.5837 0.5080 0.9044; C 0.2818 0.4269 0.8541; C 0.5231 0.3274 0.8666; C 0.3346 0.2786 0.8355; C 0.1391 0.1096 0.8822; C 0.2845 0.1196 0.8752; C 0.2385 0.2089 0.8458; C 0.4318 0.4845 0.8835; C 0.4981 0.4568 0.8870; C 0.3639 0.4228 0.8642; C 0.4719 0.3783 0.8696; C 0.3883 0.3567 0.8557; H 0.5027 0.6309 0.8890; H 0.4428 0.5704 0.9198; H 0.3818 0.5787 0.8902; H 0.5703 0.5161 0.9272; H 0.6281 0.5781 0.8962; H 0.6243 0.4735 0.9041; H 0.9291 0.7335 0.1654; H 0.2944 0.4975 0.8539; H 0.2198 0.3870 0.8674; H 0.5976 0.3737 0.8673; H 0.5076 0.2902 0.8461; H 0.5074 0.2757 0.8836; H 0.0390 0.5765 0.1634; H 0.9911 0.6373 0.1480; H 0.1041 0.0534 0.8664; H 0.1033 0.1488 0.8827; H 0.1338 0.0792 0.9035; H 0.2582 0.0642 0.8590; H 0.2777 0.0892 0.8966; H 0.3573 0.1654 0.8705; H 0.1962 0.2416 0.8471; H 0.8724 0.4859 0.1632"}, "gas": {"Ba(C13H22N)2": {"search": "The learned potential OrbMol-v2 relaxed 24 shaken starts, with any groups turned, and no other isomer tried. DFT relaxed the shape that it has in the crystal's start, and the potential's lowest. They ended within 0.3 kJ/mol.", "ligand_atoms_at_bonding_distance": "Ba has 10 C and 2 N", "dipole_D": 5.19, "structure_Å": "Ba 0.035 -0.105 0.014; N 1.708 -1.510 -1.951; N -0.624 -1.732 2.370; C 0.403 3.757 0.657; C 1.642 2.023 2.943; C -2.499 2.513 -1.467; C -2.290 -0.084 -3.193; C 1.525 2.681 -2.162; C 3.597 -0.162 1.624; C -2.977 1.662 1.601; C -2.664 -2.628 -1.264; C 3.488 0.261 -1.561; C -3.072 -1.508 1.722; C 0.901 -2.139 -3.002; C 2.415 -2.539 -1.184; C 0.315 -1.499 3.472; C -0.523 -3.120 1.915; C 2.648 -0.546 -2.562; C -1.997 -1.404 2.814; C 1.286 2.562 0.436; C 1.855 1.773 1.477; C -2.516 1.118 -0.911; C -2.425 -0.068 -1.698; C 1.816 2.107 -0.804; C 2.741 0.828 0.884; C -2.766 0.735 0.436; C -2.621 -1.186 -0.838; C 2.706 1.026 -0.529; C -2.818 -0.690 0.486; H 0.975 4.620 1.049; H -0.398 3.557 1.390; H -0.085 4.087 -0.272; H 0.571 2.081 3.214; H 2.088 2.983 3.266; H 2.093 1.235 3.566; H -3.439 2.750 -2.001; H -1.682 2.665 -2.194; H -2.374 3.269 -0.678; H -3.192 0.319 -3.692; H -2.137 -1.103 -3.583; H -1.445 0.533 -3.552; H 1.186 3.726 -2.093; H 0.738 2.136 -2.725; H 2.424 2.675 -2.802; H 3.846 0.200 2.634; H 4.554 -0.339 1.107; H 3.130 -1.160 1.763; H -3.743 1.271 2.293; H -3.319 2.654 1.269; H -2.066 1.837 2.212; H -3.001 -2.727 -2.308; H -1.687 -3.154 -1.206; H -3.366 -3.213 -0.648; H 4.217 -0.404 -1.069; H 4.099 0.952 -2.176; H -3.224 -2.566 1.453; H -4.018 -1.195 2.208; H 1.530 -2.711 -3.719; H 0.352 -1.368 -3.561; H 0.172 -2.832 -2.555; H 3.139 -3.101 -1.813; H 1.687 -3.261 -0.780; H 2.965 -2.085 -0.348; H 1.345 -1.704 3.141; H 0.094 -2.149 4.346; H 0.256 -0.450 3.796; H -0.818 -3.840 2.710; H 0.519 -3.340 1.632; H -1.169 -3.287 1.042; H 2.040 0.146 -3.167; H 3.324 -1.084 -3.269; H -1.965 -0.370 3.196; H -2.273 -2.058 3.675"}}}, "run_times": ["r²SCAN single point on a molecule, to choose its spin, in VASP (73 atoms): 113 s on 32 vCPUs (AMD EPYC).", "rev-vdW-DF2 relaxation of a crystal and its cell in VASP (438 atoms): 6,996 s on 32 vCPUs (AMD EPYC).", "single points on a crystal, up to r²SCAN+rVV10, in VASP (438 atoms): 1,597 s on 32 vCPUs (AMD EPYC).", "single points on a crystal, up to PBE0, in VASP (438 atoms): 3,622 s on 32 vCPUs (AMD EPYC).", "rev-vdW-DF2 single point on a molecule in its crystal's shape, in VASP (73 atoms): 106 s on 32 vCPUs (AMD EPYC).", "a search of a molecule's shapes, with the learned potential OrbMol-v2 (73 atoms): 467 s on 8 vCPUs (AMD EPYC).", "rev-vdW-DF2 relaxation of a molecule in VASP, 2 runs (73 atoms): 696 to 1,953 s each on 32 vCPUs (AMD EPYC, Intel Xeon).", "single points on a molecule, up to r²SCAN+rVV10, in VASP (73 atoms): 590 s on 32 vCPUs (AMD EPYC).", "single points on a molecule, up to PBE0, in VASP (73 atoms): 237 s on 32 vCPUs (AMD EPYC)."]}